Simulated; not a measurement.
{"formula": "La4AsSe3", "space_group": "I4/mmm", "property": "electric field gradients and quadrupole couplings", "method": {"name": "r²SCAN+rVV10", "program": "dft", "known_error": "In our tests on 74 crystals, 83 quadrupole couplings of various elements lay typically 10% from the measured ones, and within 25% four times in five, though small ones can be far off."}, "notes": ["The gradients are for atoms at rest. Vzz is the tensor's principal value of largest size. A coupling is the size of eQVzz/h, for the isotope's tabulated quadrupole moment Q (Stone, IAEA, INDC(NDS)-0833, 2021). A site's number counts its element's sites in the structure's order."], "values": {"sites": {"La1": {"Vzz_1e21_V_per_m2": -7.01, "asymmetry": 0.03, "isotope": "139La", "quadrupole_coupling_size_MHz": 34.9, "highest_NQR_line_MHz": 7.48}, "La2": {"Vzz_1e21_V_per_m2": -3.3, "asymmetry": 0.0, "isotope": "139La", "quadrupole_coupling_size_MHz": 16.5, "highest_NQR_line_MHz": 3.53}, "As": {"Vzz_1e21_V_per_m2": -1.64, "asymmetry": 0.0, "Vzz_axis": "along c (towards a neighbouring La)", "isotope": "75As", "quadrupole_coupling_size_MHz": 12.3, "highest_NQR_line_MHz": 6.16}, "Se1": {"Vzz_1e21_V_per_m2": 1.65, "asymmetry": 0.0}, "Se2": {"Vzz_1e21_V_per_m2": -0.55, "asymmetry": 0.0}}}, "structure": {"cell": {"a": 6.103, "c": 12.201}, "sites": [["La", "4c", 0, 0.5, 0], ["La", "4e", 0, 0, 0.2462], ["As", "2a", 0, 0, 0], ["Se", "2b", 0, 0, 0.5], ["Se", "4d", 0, 0.5, 0.25]], "relaxed_in": "r²SCAN+rVV10", "starting_structure": "a calculated one from the Alexandria database"}, "ground_state": {"method": "r²SCAN+rVV10", "program": "dft", "energy_above_hull_meV_per_atom": 2, "magnetic_order": "none"}, "notes_on_the_results": {"notes": ["By Löwdin's projections, As's p orbital along the axis of Vzz holds 1.32 electrons, and the two across it 1.31 each on average. These counts move charge from anions to cations, so they compare only between sites with like neighbours, and to about 0.03 electron. In our tests an imbalance of under 0.2 electron followed the gradient poorly.", "At La1, La2, Se1 and Se2, a coarser mesh of k-points may change the gradient by up to a quarter, or by 0.04 × 10²¹ V/m² where it is small."]}, "run_times": {"this_property": ["r²SCAN+rVV10 single point with electric field gradients, 2 runs (8 atoms): 10 s (864 k-points) and 23 s (2,025 k-points) on 16 vCPUs (AMD EPYC).", "r²SCAN+rVV10 single point (8 atoms, 392 k-points): 26 s on 4 vCPUs (AMD EPYC).", "Together these used 11 vCPU-minutes."]}}